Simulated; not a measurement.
{"formula": "Ho2ZrS5", "space_group": "Pnma", "property": "Bader charges", "method": {"name": "r²SCAN, with Bader's analysis of the density", "program": "our DFT code", "known_error": "In our tests on ten compounds of lanthanides with 4f in the core, our DFT code's charge on the lanthanide was 0.03 to 0.08 e higher than VASP's, and no other element's differed by more."}, "notes": ["Sites are numbered by element in the order of the structure's list, and are given only where an element's atoms differ by 0.05 e or more.", "A Bader charge is not an oxidation state: in a salt it's usually smaller, and in an alloy it also counts how the atoms share the space.", "Our own script averages the atoms' charges, and gives any maximum of the density on a bond between two like atoms of a non-metal or metalloid to those atoms.", "The remaining notes are on the crystal's structure and ground state.", "Ho is calculated as trivalent, with its 4f electrons held in the core, so their moment and levels are left out. Its PAW file is pslibrary's, regenerated with an added f projector that was set by agreement with VASP.", "The gap in r²SCAN is typically 20 to 30% too narrow, by our tests."], "structure": {"cell": {"a": 11.565, "b": 7.702, "c": 7.233}, "sites": [["Ho", "8d", 0.1794, 0.0028, 0.0189], ["Zr", "4c", 0.4943, 0.25, 0.078], ["S", "4c", 0.2086, 0.25, 0.3068], ["S", "4c", 0.3184, 0.25, 0.8291], ["S", "4c", 0.4974, 0.25, 0.4502], ["S", "8d", 0.0962, 0.0369, 0.6596]], "relaxed_in": "r²SCAN", "starting_structure": "a calculated one from the Materials Project"}, "values": {"mean_charges_e": {"Ho": 1.97, "Zr": 2.18, "S": -1.23}, "charges_of_unlike_sites_e": {"S1": -1.27, "S2": -1.27, "S3": -1.25, "S4": -1.17}, "mean_basin_volumes_Å3": {"Ho": 14.9, "Zr": 12.3, "S": 23.8}}, "ground_state": {"method": "r²SCAN", "program": "our DFT code", "energy_above_hull_meV_per_atom": 0, "magnetic_order_without_4f_moments": "none"}, "run_times": {"this_property": ["Our DFT code, r²SCAN single point with Bader charges (32 atoms, 72 k-points): 25 s on 16 vCPUs (AMD EPYC)."]}}